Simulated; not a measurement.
{"conductor": "Al2Sc (C15)", "space_group": "Fd-3m (227)", "shape": "a free-standing (111) film with both faces ending in Al that, as cut, lies 1.64 Å above the next layer, of Sc", "atoms_in_the_bare_cut's_repeat": "Al27Sc12", "nominal_thickness_nm_at_r²SCAN's_lattice": 2.84, "series": ["The (111) films of Al2Sc (C15) with both faces ending in Al that, as cut, lies 1.64 Å above the next layer, of Sc", "Conductors' bare films of about 3 nm in thickness"], "about": "The ballistic conductance counts the channels that are open along the current, with the atoms at rest. It's the most that this perfect periodic structure could pass, with ideal contacts, and isn't a resistivity: a real line conducts far less once it's longer than a mean free path, and roughness can scatter its surface's states most.", "method": "Plane-wave PAW DFT in VASP, in r²SCAN, PBEsol and RPBE, at 450 eV, with the datasets Al and Sc_sv, about 15 Å of vacuum and no dipole correction. The structure is r²SCAN's, and in PBEsol and RPBE it's scaled evenly to that method's own bulk volume, without being relaxed again. The self-consistent run, which gives the work function, has a Gaussian smearing of 0.06 eV, and k-points that span 60 Å or more. In its fixed potential we took the bands and their slopes at 37 k-points in r²SCAN. Our own script then continued each level linearly across its cell of that mesh, found the chemical potential at 300 K, and averaged the number of open channels over the electrons' energies. The bulk's values are calculated likewise, along the same direction. The nominal thickness is that of a layer that holds the conductor's atoms at the bulk's mean volume for an atom. The excess energy is at 0 K, over as much of the bulk crystal as its atoms make, with the rest as Al metal. That is a lower bound, as the conductor may form a richer compound before it can stand beside that element. 1 fΩ m² is 10⁻¹⁵ Ω m², and one quantum is 77.5 µS.", "structure_found_by": "It's a flat cut through the crystal. It keeps r²SCAN's bulk lattice along its plane, in the shortest repeat. PBEsol relaxed all its atoms, both as cut and from a shaken start with no symmetry. The shaken one ended no lower, to within 11 meV, so r²SCAN then relaxed the other. Longer repeats and other packings weren't searched, so it needn't be the lowest form, and a real film might reconstruct or break up. r²SCAN's relaxation has 0.1 eV of smearing, and k-points that span 40 Å or more. With those it also tried a start with parallel moments and one with mixed signs. No moment of 0.1 μB stayed that lowers the cell by 3 meV, so the final runs start with no spin.", "tests": "Our sums gave free electrons' exact conductance within 1% in one, two and three dimensions, but they can miscount at a node or a small gap, usually upwards, unless the mesh there is very fine. Several metals' bulk conductances are within about 1% of those that a second code, our DFT code, gave by another method, and CoSi's and CuAl2's within 3%. A finer mesh moved most tested bulks' by at most about 1%. In seven films, of Cu, Ru, Mo, NiAl, MoP, CoSi and NbAs, a cutoff of 600 eV, 5 Å more vacuum, denser k-points or a finer mesh for the bands moved r²SCAN's conductance by at most 1.1%, its excess energy by 0.4% and its work function by 0.03 eV (0.7%). ", "lab_check": "The conductance hasn't been checked against measurements. The work functions missed our check, on 24 clean faces of ten elements, in films of 1.5 nm or more, against Derry, Kern and Worth's recommended values (as arXiv:1902.07811 quotes them). On average r²SCAN's were 0.28 eV (5.9%) off, PBEsol's 0.20 eV (4.2%) and RPBE's 0.41 eV (8.7%), mostly too low, where our mark was 5%. Their changes between faces were 38 to 43% off, against a mark of 35%, though about 89% had the right sign.", "results": {"r²SCAN": {"ballistic_conductance_along": {"[10-1]": {"in_quanta_of_2e2_over_h_per_nm_of_width": 15.6, "per_area_of_the_cross_section_per_fOhm_m2": 0.427, "the_bulk's_per_fOhm_m2": 0.544, "over_the_bulk's": 0.784, "quanta_with_the_chemical_potential_shifted_by_eV": {"-0.2": 17.9, "-0.1": 18.1, "+0.1": 13.6, "+0.2": 12.3}}, "[1-21]": {"in_quanta_of_2e2_over_h_per_nm_of_width": 15.3, "per_area_of_the_cross_section_per_fOhm_m2": 0.418, "the_bulk's_per_fOhm_m2": 0.547, "over_the_bulk's": 0.764, "quanta_with_the_chemical_potential_shifted_by_eV": {"-0.2": 17.8, "-0.1": 18.0, "+0.1": 13.4, "+0.2": 12.1}}}, "density_of_states_at_the_chemical_potential_per_eV_and_atom_of_the_conductor": 0.504, "the_bulk's_density_of_states": 0.564, "work_function_eV": 4.38, "excess_energy_eV_per_atom": 0.078, "excess_energy_per_nominal_surface_J_m2": 0.98}, "PBEsol": {"lengths_scaled_by": 0.9965, "ballistic_conductance_along": {"[10-1]": {"in_quanta_of_2e2_over_h_per_nm_of_width": 15.6, "per_area_of_the_cross_section_per_fOhm_m2": 0.429, "the_bulk's_per_fOhm_m2": 0.545, "over_the_bulk's": 0.787, "quanta_with_the_chemical_potential_shifted_by_eV": {"-0.2": 17.6, "-0.1": 18.0, "+0.1": 13.5, "+0.2": 12.0}}, "[1-21]": {"in_quanta_of_2e2_over_h_per_nm_of_width": 15.3, "per_area_of_the_cross_section_per_fOhm_m2": 0.42, "the_bulk's_per_fOhm_m2": 0.547, "over_the_bulk's": 0.768, "quanta_with_the_chemical_potential_shifted_by_eV": {"-0.2": 17.5, "-0.1": 17.8, "+0.1": 13.3, "+0.2": 11.8}}}, "density_of_states_at_the_chemical_potential_per_eV_and_atom_of_the_conductor": 0.564, "the_bulk's_density_of_states": 0.627, "work_function_eV": 4.37, "excess_energy_eV_per_atom": 0.084, "excess_energy_per_nominal_surface_J_m2": 1.07}, "RPBE": {"lengths_scaled_by": 1.0119, "ballistic_conductance_along": {"[10-1]": {"in_quanta_of_2e2_over_h_per_nm_of_width": 15.5, "per_area_of_the_cross_section_per_fOhm_m2": 0.419, "the_bulk's_per_fOhm_m2": 0.533, "over_the_bulk's": 0.785, "quanta_with_the_chemical_potential_shifted_by_eV": {"-0.2": 17.6, "-0.1": 18.0, "+0.1": 13.4, "+0.2": 11.9}}, "[1-21]": {"in_quanta_of_2e2_over_h_per_nm_of_width": 15.2, "per_area_of_the_cross_section_per_fOhm_m2": 0.41, "the_bulk's_per_fOhm_m2": 0.536, "over_the_bulk's": 0.766, "quanta_with_the_chemical_potential_shifted_by_eV": {"-0.2": 17.5, "-0.1": 17.8, "+0.1": 13.2, "+0.2": 11.7}}}, "density_of_states_at_the_chemical_potential_per_eV_and_atom_of_the_conductor": 0.569, "the_bulk's_density_of_states": 0.631, "work_function_eV": 4.23, "excess_energy_eV_per_atom": 0.067, "excess_energy_per_nominal_surface_J_m2": 0.83}}, "agreement_on_the_conductance_per_area": {"[10-1]": {"range_across_methods_as_percent_of_their_mean": 2, "it_is": "below the bulk's in every method"}, "[1-21]": {"range_across_methods_as_percent_of_their_mean": 2, "it_is": "below the bulk's in every method"}}, "inside_the_film": {"about": "In r²SCAN. The shares of the conductance along [10-1] weigh each state by its projections on the atoms' spheres, which favour d orbitals.", "layers": 25, "spacings_of_the_top_layers_in_the_bulk_and_here_A": [[1.636, 1.46], [0.545, 0.68], [0.545, 0.607]], "percent_of_the_conductance_by_layer_from_the_top": [["Al3", 2.4], ["Sc", 6.8], ["Al", 0.5], ["Sc", 7.5], ["Al3", 1.8], ["Sc", 6.4], ["Al", 0.6], ["Sc", 6.8], ["Al3", 1.8], ["Sc", 6.7], ["Al", 0.6], ["Sc", 7.2], ["Al3", 1.9], ["Sc", 7.2], ["Al", 0.6], ["Sc", 6.7], ["Al3", 1.8], ["Sc", 6.8], ["Al", 0.6], ["Sc", 6.4], ["Al3", 1.8], ["Sc", 7.5], ["Al", 0.5], ["Sc", 6.8], ["Al3", 2.4]]}, "structure_in_r²SCAN": {"repeat_A": [[5.3436, 0.0, 0.0], [2.6718, 4.6277, 0.0]], "currents'_directions": {"[10-1]": [1.0, 0.0, 0.0], "[1-21]": [0.0, -1.0, 0.0]}, "atoms_A": [["Al", 1.353, 0.781, 7.548], ["Al", 2.672, 3.066, 7.548], ["Al", -1.353, 0.781, 7.548], ["Sc", 0.0, 3.085, 9.008], ["Al", 2.672, 4.628, 9.688], ["Sc", 2.672, 1.543, 10.295], ["Al", 1.339, 3.858, 11.882], ["Al", 0.0, 1.539, 11.882], ["Al", 4.005, 3.858, 11.882], ["Sc", 2.672, 1.543, 13.513], ["Al", 0.0, 3.085, 14.064], ["Sc", 2.672, 4.628, 14.615], ["Al", 4.007, 2.313, 16.241], ["Al", 5.344, 4.629, 16.241], ["Al", 1.337, 2.313, 16.241], ["Sc", 2.672, 4.628, 17.877], ["Al", 2.672, 1.543, 18.422], ["Sc", 0.0, 3.085, 18.966], ["Al", 1.336, 0.771, 20.6], ["Al", 2.672, 3.085, 20.6], ["Al", -1.336, 0.771, 20.6], ["Sc", 0.0, 3.085, 22.234], ["Al", 2.672, 4.628, 22.778], ["Sc", 2.672, 1.543, 23.323], ["Al", 1.337, 3.857, 24.959], ["Al", 0.0, 1.542, 24.959], ["Al", 4.007, 3.857, 24.959], ["Sc", 2.672, 1.543, 26.585], ["Al", 0.0, 3.085, 27.136], ["Sc", 2.672, 4.628, 27.687], ["Al", 4.005, 2.312, 29.318], ["Al", 5.344, 4.631, 29.318], ["Al", 1.339, 2.312, 29.318], ["Sc", 2.672, 4.628, 30.905], ["Al", 2.672, 1.543, 31.512], ["Sc", 0.0, 3.085, 32.192], ["Al", 1.319, 0.762, 33.652], ["Al", 2.672, 3.105, 33.652], ["Al", -1.319, 0.762, 33.652]]}, "run_times": ["r²SCAN relaxation of a bulk crystal, in VASP, 4 runs (1 to 6 atoms): 12 to 64 s each on 16 vCPUs (AMD EPYC, Intel Xeon).", "r²SCAN bands of a bulk crystal, in VASP (6 atoms): 195 s on 32 vCPUs (AMD EPYC).", "PBEsol relaxation of a bulk crystal, in VASP, 4 runs (1 to 6 atoms): 6 to 39 s each on 16 vCPUs (AMD EPYC, Intel Xeon).", "PBEsol bands of a bulk crystal, in VASP (6 atoms): 81 s on 32 vCPUs (AMD EPYC).", "RPBE relaxation of a bulk crystal, in VASP, 4 runs (1 to 6 atoms): 6 to 61 s each on 16 vCPUs (AMD EPYC, Intel Xeon).", "RPBE bands of a bulk crystal, in VASP (6 atoms): 93 s on 32 vCPUs (AMD EPYC).", "PBEsol relaxation of a film, in VASP, 2 runs (39 atoms): 1,206 to 2,599 s each on 32 vCPUs (AMD EPYC).", "r²SCAN relaxation of a film, in VASP (39 atoms): 2,089 s on 32 vCPUs (Intel Xeon).", "r²SCAN single point of a film, in VASP, 2 runs (39 atoms): 1,665 to 1,752 s each on 32 vCPUs (AMD EPYC).", "r²SCAN bands of a film, in VASP (39 atoms): 4,464 s on 32 vCPUs (AMD EPYC).", "r²SCAN single point of a bulk crystal, in VASP, 2 runs (1 to 6 atoms): 20 to 245 s each on 16 vCPUs (AMD EPYC, Intel Xeon).", "PBEsol bands of a film, in VASP (39 atoms): 1,327 s on 32 vCPUs (AMD EPYC).", "PBEsol single point of a bulk crystal, in VASP, 2 runs (1 to 6 atoms): 5 to 55 s each on 16 vCPUs (AMD EPYC, Intel Xeon).", "RPBE bands of a film, in VASP (39 atoms): 1,396 s on 32 vCPUs (AMD EPYC).", "RPBE single point of a bulk crystal, in VASP, 2 runs (1 to 6 atoms): 37 to 92 s each on 16 vCPUs (AMD EPYC)."]}